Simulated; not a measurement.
{"subject": "Diffusion of one W adatom on one layer of pseudomorphic Ti on Ta(110)", "series": ["Adatoms on one layer of pseudomorphic Ti on Ta(110), in which the adatom changes", "W adatoms on Ta(110), with a pseudomorphic cap beneath them, in which the cap changes"], "substrate": "The cell has Ta₄₈Ti₁₆ and one adatom, in 11.37 × 11.37 Å at 109°, and is 22.4 Å high. It was cut from the bcc crystal (a = 3.281 Å in PBEsol), with close-packed rows along x, and its lowest 32 atoms are held. The added element's arrangement is a chosen model, begun on the sites that continue the metal's own stacking, and wasn't compared with others, such as mixed, clustered or misfitted ones. In PBEsol the slab's moments of over 0.3 μB are all parallel. The clean slab was relaxed in each semilocal method, also from one random shake, which found nothing lower by over 0.02 eV. No other reconstruction was tried, whatever the real face does.", "method": {"PBEsol": "Plane-wave PAW in the DFT code, with a cutoff of 420 eV (the middle of a smooth one), 3 × 3 k-points centred on Γ, Gaussian smearing of 0.15 eV extrapolated to zero, and a dipole correction. Spin is collinear, with a free moment. Each site and saddle is converged to 0.03 eV/Å on DFT's own forces, and each saddle's DFT curvature along its path is negative or nearly zero, unless a doubt says otherwise. Forces had an SCF tolerance of 1e-6 eV an atom, which is looser than the default. Each energy had the default, and the program's search for lower electronic states. In a magnetic slab that search keeps the order of the slab's moments.", "r²SCAN+rVV10": "Converged in the same way at its own lattice constant (+0.4%), with a cutoff of 450 eV. Its points began at PBEsol's, and it had no search of its own for other sites or paths.", "RPBE": "Converged in the same way at its own lattice constant (+1.8%), with a cutoff of 420 eV. Its points began at PBEsol's, and it had no search of its own for other sites or paths.", "search": "The learned potential PET-MAD-S v1.6.0, corrected to this case's 21 PBEsol points, proposed the structures. From 6 unlike places it found 1 site and traced 2 paths between sites, and 1 exchange with one surface atom, of which DFT followed the lowest if it came within about 0.6 eV of the hops. Every energy here is DFT's, but which sites a saddle joins, and the stability of each point in other directions, rest on that corrected potential.", "left_out": "The energies have no zero-point or thermal part, and no spin–orbit coupling. The cell is neutral, and the surface has no defects but those named."}, "known_errors": ["No measurement on a strained, capped, alloyed or partly covered metal was compared. Against 87 measured barriers on flat faces, mostly of metals, r²SCAN+rVV10's median error is 26% (0.08 eV), more often too high than too low, which misses our mark of 20%. Between cases that share an adatom or a substrate and differ by over 0.1 eV, it has the right order in 169 of 186 pairs, with a mean error of 47% of the mean difference. The measurements have errors too, and those of different laboratories sometimes differ severalfold. On the 67 that all three have, the median errors are 25% in r²SCAN+rVV10, 26% in PBEsol and 19% in RPBE.", "Against 26 measured adsorption energies of metal atoms, nearly all on metals, r²SCAN+rVV10's median error is 26% (0.53 eV; always guessing the measured median gives 15%), and it binds too strongly in 21. That misses our mark of 10%.", "A harder search from other starts, begun on another potential, was made for 24 random cases of this sort. It changed none of 31 barriers by over 0.03 eV, and 2 more had a value in only one of the searches. Rearranged structures are only met by chance, and it met one over 0.1 eV below the usual search's lowest in 1 of those cases. In one its lowest site was 1.6 eV (20%) higher.", "In 15 random cases on flat metals, two more layers with a finer k-mesh and more vacuum changed barriers by a mean of 0.01 eV (2% of their mean size) and at most 0.03 eV, and adsorption energies by a mean of 0.04 eV (1% or less of their mean size) and at most 0.14 eV. In 1 case the larger cell gave no barrier. In one more the two cells' lowest sites were unlike structures, 2.8 eV apart.", "In 11 random cases on flat metals, a wider cell changed barriers by a mean of 0.01 eV (3% of their mean size) and at most 0.07 eV, and adsorption energies by a mean of 0.04 eV (1% of their mean size) and at most 0.11 eV. In one more the two cells' lowest sites were unlike structures, 1.1 eV apart."], "meanings": "An adsorption energy is from the clean slab and the free atom, and is negative where the atom binds. A barrier for hopping is the highest saddle on the lowest route that was found from the adatom's lowest site to a copy of it, less that site's energy. A structure counts as rearranged, and not as a site, if an atom of the slab has left its place, or if the adatom lies over 2 Å below where it would touch the slab from above (by covalent radii). In an exchange the adatom takes a surface atom's place, and that atom becomes the adatom. Its barrier also counts from the lowest site.", "doubts": ["Some of these results are doubtful; see the notes after them."], "energies_eV": {"barrier for hopping, in the easiest direction": {"PBEsol": 0.573, "r²SCAN+rVV10": 0.445, "RPBE": 0.443}, "barrier for exchange with a surface atom": {"PBEsol": 0.553, "r²SCAN+rVV10": 0.84, "RPBE": 0.794}, "adsorption energy": {"PBEsol": -6.691, "r²SCAN+rVV10": -5.411, "RPBE": -5.219}, "energy after an exchange, from the adatom's lowest site": {"PBEsol": -1.489}}, "agreement_between_methods": ["The barrier for hopping spans 0.130 eV among these 3 methods, or 27% of their mean size.", "The adsorption energy spans 1.472 eV among these 3 methods, or 25% of their mean size.", "Of the easiest hop and exchange, the easiest hop is lower in r²SCAN+rVV10 and RPBE, while the two lie within 0.02 eV in PBEsol.", "They agree on the sign of each energy that more than one of them gives."], "rates_per_second": {"about": "At 25, 100, 250 and 400 °C, for crossing one copy of that saddle from the site that its barrier counts from, by transition-state theory with no tunnelling or recrossing. Every method takes PBEsol's prefactors, which treat the adatom alone, on a held slab, as a quantum harmonic oscillator. The prefactors haven't been checked against measurements, and an error of 0.1 eV in a barrier changes a rate 49-fold at 25 °C and 5.6-fold at 400 °C.", "hopping, in the easiest direction": {"prefactor": "3.8e12, 3.8e12, 3.8e12, 3.8e12 (from vibrations of 3.0, 3.1 and 3.5 THz at the site, and 2.2 and 3.9 THz across the saddle)", "PBEsol": "7.9e2, 7.0e4, 1.2e7, 2.0e8", "r²SCAN+rVV10": "1.2e5, 3.7e6, 2.0e8, 1.8e9", "RPBE": "1.2e5, 4.0e6, 2.1e8, 1.8e9", "fastest_over_slowest": "1.6e2, 57, 18, 9.4"}, "exchange with a surface atom": {"prefactor": "3.8e12, 3.8e12, 3.8e12, 3.8e12 (assumed to be that for hopping in the easiest direction, so these rates may be tenfold off or more)", "PBEsol": "1.7e3, 1.3e5, 1.8e7, 2.8e8", "r²SCAN+rVV10": "2.4e-2, 1.7e1, 3.1e4, 2.0e6", "RPBE": "1.5e-1, 7.2e1, 8.6e4, 4.3e6", "fastest_over_slowest": "7.1e4, 7.5e3, 5.8e2, 1.4e2"}}, "routes_in_PBEsol": {"barrier for hopping, in the easiest direction": "Routes of this height span the whole plane. On the corrected potential one of them has 1 move, of 2.8 Å, and advances by (2.8, 0.0) Å.", "barrier for exchange with a surface atom": "On the corrected potential the Ti atom that is pushed out ends 2.8 Å from where the adatom was, along [001]."}, "sites_and_saddles_in_PBEsol": {"lowest site": {"place": "a long bridge (the lattice's own site)", "nearest_neighbours_A": "2 Ti at 2.35, 2 Ti at 2.45", "height_over_the_clean_slab's_outermost_atom_A": 1.24, "most_displaced_atom_of_the_slab": "Ti, by 0.41 Å", "adatom's_Bader_charge_e": -1.18, "adatom's_Hirshfeld_moment_muB_along_the_top_layer's": 0.02, "change_in_the_work_function_eV": 0.16, "atoms_around_the_adatom_A": "W 0.00 0.00 0.00; Ti -1.17 -1.67 -1.17; Ti 1.17 1.68 -1.17; Ti 1.77 -1.24 -1.17; Ti -1.77 1.24 -1.17; Ta 0.00 0.00 -3.14"}, "saddle of the hop": {"energy_over_the_lowest_site_eV": 0.573, "place": "a short bridge", "nearest_neighbours_A": "2 Ti at 2.33", "height_over_the_clean_slab's_outermost_atom_A": 1.7, "most_displaced_atom_of_the_slab": "Ti, by 0.36 Å", "adatom's_Bader_charge_e": -1.0, "adatom's_Hirshfeld_moment_muB_along_the_top_layer's": -0.46, "change_in_the_work_function_eV": 0.06, "adatom's_rough_share_of_the_motion_along_the_path": 0.72, "atoms_around_the_adatom_A": "W 0.00 0.00 0.00; Ti -1.51 0.14 -1.77; Ti 1.52 -0.15 -1.77; Ti 0.40 2.35 -1.58; Ti -0.39 -2.36 -1.58; Ti -2.42 2.82 -1.65; Ti 2.43 -2.83 -1.65; Ta -0.47 1.36 -3.94; Ta 0.48 -1.37 -3.94"}, "saddle of the exchange": {"energy_over_the_lowest_site_eV": 0.553, "nearest_neighbours_A": "1 Ti at 2.26, 1 Ti at 2.42, 1 Ti at 2.54, 1 Ta at 2.76", "height_over_the_clean_slab's_outermost_atom_A": 0.82, "most_displaced_atom_of_the_slab": "Ti, by 1.34 Å, with its neighbours 1 W at 2.26, 1 Ti at 2.29 Å", "adatom's_Bader_charge_e": -1.3, "adatom's_Hirshfeld_moment_muB_along_the_top_layer's": 0.01, "change_in_the_work_function_eV": 0.22, "adatom's_rough_share_of_the_motion_along_the_path": 0.49, "atoms_around_the_adatom_A": "W 0.00 0.00 0.00; Ti 0.06 -2.25 -0.16; Ti -1.33 1.83 -0.86; Ti 1.65 1.77 -0.76; Ta 0.52 0.09 -2.71; Ti 2.53 -0.96 -0.72; Ti -2.55 -1.06 -0.76; Ta -2.27 0.27 -3.01; Ta -1.25 -2.50 -2.91; Ta -0.33 2.86 -3.03; Ta 1.61 -2.55 -2.92"}, "end of the exchange": {"energy_over_the_lowest_site_eV": -1.489, "nearest_neighbours_A": "1 Ti at 2.29, 1 Ta at 2.60, 1 Ta at 2.68, 2 Ti at 2.72, 2 Ti at 2.74", "height_over_the_clean_slab's_outermost_atom_A": -0.11, "most_displaced_atom_of_the_slab": "Ti, by 2.19 Å, with its neighbours 1 W at 2.29 Å", "place": "in the place of the atom that it pushed out", "adatom's_Bader_charge_e": -1.57, "adatom's_Hirshfeld_moment_muB_along_the_top_layer's": 0.03, "change_in_the_work_function_eV": -0.24, "atoms_around_the_adatom_A": "W 0.00 0.00 0.00; Ti -0.65 -0.92 2.00; Ta 0.94 1.33 -2.03; Ta -0.95 -1.34 -2.11; Ti -0.97 2.53 0.20; Ti 2.71 -0.07 0.20; Ti -2.73 0.04 0.16; Ti 0.95 -2.56 0.16; Ta -1.93 1.36 -2.06; Ta 1.93 -1.37 -2.06; Ti -1.82 -2.57 0.08; Ti 1.89 2.67 0.12"}}, "clean_surface": {"work_function_eV": {"PBEsol": 4.09, "r²SCAN+rVV10": 3.98, "RPBE": 3.82}, "top_layer's_d_band_centre_from_the_Fermi_level_eV": {"PBEsol": {"Ti": 1.25}}, "largest_Hirshfeld_moment_of_an_atom_muB": {"PBEsol": 0.93, "r²SCAN+rVV10": 1.57, "RPBE": 1.26}}, "free_atom": {"moment_muB": {"PBEsol": 6.0, "r²SCAN+rVV10": 6.0, "RPBE": 6.0}, "note": "Each is that method's lowest state, while the real atom has 4 unpaired electrons (by ASE's table)."}, "notes_on_the_results": {"doubts": ["For the saddle of the hop, saddle of the exchange and end of the exchange, the program warned in PBEsol that it couldn't confirm the electronic state as the lowest.", "For the saddle of the exchange, the program warned in r²SCAN+rVV10 of reoriented spins.", "For the lowest site, the program warned in r²SCAN+rVV10 that it couldn't confirm the electronic state as the lowest."]}, "run_times": ["r²SCAN+rVV10 relaxation of a bulk metal in the DFT code (1 atoms): 12 s on 8 vCPUs (AMD EPYC).", "r²SCAN+rVV10 relaxation of a clean slab (64 atoms): 2,351 s on 16 vCPUs (AMD EPYC).", "PBEsol relaxation of a bulk metal in the DFT code (1 atoms): 8 s on 8 vCPUs (AMD EPYC).", "PBEsol relaxation of a clean slab, 2 runs (64 atoms): 83 to 678 s each on 16 vCPUs (AMD EPYC).", "search for sites and paths on the learned potential PET-MAD-S v1.6.0 (65 atoms): 122 s on 8 vCPUs (Intel Xeon).", "PBEsol single points that steer the search in the DFT code, 4 runs (65 atoms): 829 to 1,475 s each on 16 vCPUs (Intel Xeon, Intel Xeon 6975P-C, Intel Xeon Platinum 8259CL).", "search for sites and paths on the learned potential PET-MAD-S v1.6.0, corrected to the DFT points so far, 3 runs (65 atoms): 246 to 384 s each on 8 vCPUs (AMD EPYC).", "PBEsol points that settle a minimum, and its search for lower states, in the DFT code, 2 runs (65 atoms): 1,192 to 2,224 s each on 16 vCPUs (AMD EPYC, Intel Xeon).", "PBEsol points that settle a saddle, and its search for lower states, in the DFT code, 2 runs (65 atoms): 1,983 to 2,957 s each on 16 vCPUs (AMD EPYC, Intel Xeon).", "PBEsol single point of a clean slab, with the search for lower states, in the DFT code (64 atoms): 711 s on 16 vCPUs (AMD EPYC).", "PBEsol states of a free atom in the DFT code (1 atoms): 13 s on 8 vCPUs (AMD EPYC).", "PBEsol single points for the adatom's vibrations in the DFT code, 2 runs (65 atoms): 1,018 to 1,744 s each on 16 vCPUs (AMD EPYC 9755, Intel Xeon).", "r²SCAN+rVV10 single point of a clean slab, with the search for lower states, in the DFT code (64 atoms): 1,164 s on 16 vCPUs (Intel Xeon).", "r²SCAN+rVV10 states of a free atom in the DFT code (1 atoms): 31 s on 8 vCPUs (AMD EPYC).", "r²SCAN+rVV10 points that settle a minimum, and its search for lower states, in the DFT code (65 atoms): 2,639 s on 16 vCPUs (Intel Xeon).", "r²SCAN+rVV10 points that settle a saddle, and its search for lower states, in the DFT code (65 atoms): 1,519 s on 16 vCPUs (AMD EPYC).", "r²SCAN+rVV10 points that settle a saddle, and its search for lower states, in the DFT code (65 atoms): 210 s on one H100.", "RPBE relaxation of a bulk metal in the DFT code (1 atoms): 9 s on 8 vCPUs (AMD EPYC).", "RPBE relaxation of a clean slab, 2 runs (64 atoms): 87 to 438 s each on 16 vCPUs (AMD EPYC).", "RPBE single point of a clean slab, with the search for lower states, in the DFT code (64 atoms): 516 s on 16 vCPUs (Intel Xeon).", "RPBE states of a free atom in the DFT code (1 atoms): 13 s on 8 vCPUs (AMD EPYC).", "RPBE points that settle a minimum, and its search for lower states, in the DFT code (65 atoms): 3,353 s on 16 vCPUs (Intel Xeon 6975P-C).", "RPBE points that settle a saddle, and its search for lower states, in the DFT code, 2 runs (65 atoms): 1,659 to 1,740 s each on 16 vCPUs (AMD EPYC, Intel Xeon 6975P-C)."]}